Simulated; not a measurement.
{"material": "amorphous AlTaO₄ on monolayer MoS₂", "family": "amorphous insulators on monolayer channels", "design": {"channel": "MoS2", "host": "Ta", "guest": "Al", "share": 0.5, "nitrogen": 0}, "what": "one periodic stack of amorphous AlTaO₄ and monolayer MoS₂, with two interfaces", "formula": "Al20Mo12Ta20H8O84S24", "method": "A stack is periodic, with one perfect trigonal prismatic sheet of 12 formula units between the two faces of a film of the insulator. The film was melted and quenched alone by the learned potential PET-MAD, with every mass set to 25 u, and four hydrogens on each face, which extra anions balance (two H₂O in an oxide). Restraints kept it within 21 Å, the anions apart, and each hydrogen on an anion near its face. That potential, with D3's dispersion, laid the sheet on the film and set the stack's height. Then r²SCAN+rVV10 relaxed its atoms for up to about eight steps at Γ, and r²SCAN at one other k-point lined up the sheet and the film's middle by the potentials at their atoms. The insulator's edges are medians over 6 cells of the glass alone, which PET-MAD quenched and r²SCAN relaxed. They are from PBE0 with 1/ε∞ of exact exchange, in one snapshot of PET-MAD's zero-point and 300 K vibrations. The sheet is cut from the 2H crystal, as r²SCAN+rVV10 relaxes that. Its edges are the free sheet's in HSE06, each moved as spin–orbit coupling moves r²SCAN's. The code is our DFT code, but for the crystal, the spin–orbit shifts and the glass's ε∞, which are VASP's.", "check_against_measurements": {"summary": "This method failed its check, against 20 barriers for holes by photoemission on MoS₂ and WS₂ of one or more layers. A change of insulator was 1.31 eV off (root mean square), where 0.5 was allowed and predicting no change gives 1.28. The values were 1.0 eV off, and the worst, one each of TiO₂ and ZnO, 2.5 eV. Three changes of channel on silica were 0.95 eV off, against 0.57. Six conduction edges by internal photoemission were from 0.4 eV too low to 1.4 eV too high. These figures are from before hydrogen was tethered to the anions in the melt. The channel's gap, which the barrier for electrons subtracts, is unchecked, as are the density, the permittivity and the bonds.", "properties": {}}, "caveats": ["The barriers rest on the dipoles of the film's faces, which the potential and the assumed amount of hydrogen set, and the standard errors leave that out. The potential feels no long-range field, and nothing keeps a film unpolarised. So a stack's barriers are for the film's middle, between faces whose own can differ by 2 eV. An insulator that is grown on a sheet may meet it quite differently, and its screening of the sheet's gap isn't included.", "A stack has a gap if r²SCAN gives it over 0.3 eV at its one k-point. The others are averaged in, and the mean is unsound if they are the majority.", "By our own rule, a cell is partly crystallised if its cations' strongest Bragg peak is over half a perfect crystal's. Glassy ones have 0.15 to 0.4 of it, and some lie between.", "The hybrid's gaps of these glasses can miss those of real films by about 2 eV either way. Silica's is 9.9 eV against a measured 8.9 (Afanas'ev and Stesmans, 2000).", "The quick quench leaves defects in some films, such as molecules of water, or silicon with under four anions."], "against_photoemission": "This very pair wasn't compared. In the check's Al₂O₃ on monolayer MoS₂, the insulator's conduction edge over the channel's valence edge is 0.31 eV above one group's measured value, and the barrier for holes is 0.61 eV below one group's measured value. In the check's Al₂O₃ on multilayer MoS₂, the barrier for holes is within 0.1 eV of the median of 2 series of measurements (whose values span 0.0 eV). In the check's Al₀.₅₇Hf₀.₄₃O₁.₇₂ on multilayer MoS₂, the barrier for holes is 0.18 eV below one group's measured value. In the check's Al₀.₇₁Hf₀.₂₉O₁.₆₅ on multilayer MoS₂, the barrier for holes is 0.25 eV below one group's measured value. This design may miss by another amount.", "this_stack": {"electron_barrier_ev": 1.311, "hole_barrier_ev": 2.961, "r2scan_gap_at_one_k_point_ev": 2.108}, "mean_of_all_stacks": {"electron_barrier_ev": 1.552, "hole_barrier_ev": 2.721, "percent_with_a_gap": 100.0}, "partly_crystallised": false, "strongest_bragg_peak_of_the_cations": 0.218, "closest_pair_across_without_hydrogen": {"atoms": "S–O", "angstrom": 2.85}, "hydrogens_on_no_anion": 0, "oxygens_with_two_or_more_hydrogens": 2, "quench_ps": 14.7, "structure_from_learned_potential": {"lattice_angstrom": [[11.0, 0.0, 0.0], [-5.5, 9.526, 0.0], [0.0, 0.0, 26.119]], "sites_fractional": [["Mo", 0.1518, 0.6658, 0.062], ["S", 0.8171, 0.3305, 0.0036], ["S", 0.8187, 0.3308, 0.1222], ["Mo", 0.3182, 0.9975, 0.0625], ["S", 0.9837, 0.6638, 0.0028], ["S", 0.9853, 0.6652, 0.1219], ["Mo", 0.1512, 0.1638, 0.062], ["S", 0.8165, 0.8295, 0.0032], ["S", 0.8183, 0.8312, 0.1221], ["Mo", 0.3184, 0.4981, 0.0623], ["S", 0.9837, 0.1638, 0.0026], ["S", 0.9845, 0.1638, 0.1213], ["Mo", 0.4844, 0.8312, 0.0634], ["S", 0.1513, 0.4983, 0.0029], ["S", 0.1519, 0.4998, 0.1209], ["Mo", 0.4843, 0.33, 0.0624], ["S", 0.152, 0.9971, 0.0029], ["S", 0.1515, 0.9983, 0.1217], ["Mo", 0.6507, 0.6641, 0.0628], ["S", 0.3184, 0.3312, 0.0026], ["S", 0.3176, 0.3306, 0.1215], ["Mo", 0.8171, 0.9967, 0.0625], ["S", 0.4847, 0.6662, 0.0035], ["S", 0.4843, 0.6644, 0.122], ["Mo", 0.6507, 0.163, 0.0628], ["S", 0.3194, 0.8321, 0.003], ["S", 0.3172, 0.8315, 0.1223], ["Mo", 0.8182, 0.4974, 0.0629], ["S", 0.4849, 0.1636, 0.0029], ["S", 0.4841, 0.164, 0.1221], ["Mo", 0.9848, 0.831, 0.0623], ["S", 0.6517, 0.4976, 0.0038], ["S", 0.6505, 0.4969, 0.1222], ["Mo", 0.9846, 0.3308, 0.0622], ["S", 0.6496, 0.9953, 0.0039], ["S", 0.652, 0.9978, 0.1227], ["Ta", 0.2257, 0.0799, 0.3085], ["O", 0.9621, 0.3695, 0.8942], ["O", 0.4889, 0.0437, 0.4963], ["Ta", 0.0919, 0.1691, 0.4127], ["O", 0.4153, 0.6668, 0.7238], ["O", 0.119, 0.1352, 0.273], ["O", 0.985, 0.302, 0.6084], ["O", 0.6449, 0.1623, 0.5932], ["Ta", 0.6122, 0.4834, 0.8601], ["Al", 0.1509, 0.3253, 0.5938], ["O", 0.7392, 0.5372, 0.5217], ["Al", 0.3353, 0.0458, 0.6918], ["O", 0.1964, 0.9049, 0.2845], ["O", 0.7005, 0.1264, 0.905], ["O", 0.1255, 0.3412, 0.2198], ["Ta", 0.5734, 0.3442, 0.3515], ["O", 0.2432, 0.0141, 0.8738], ["Ta", 0.7701, 0.2776, 0.8681], ["O", 0.1718, 0.1771, 0.5823], ["O", 0.2572, 0.6034, 0.641], ["O", 0.763, 0.7147, 0.6025], ["Al", 0.4411, 0.6053, 0.8603], ["Ta", 0.9791, 0.3054, 0.7417], ["Ta", 0.3868, 0.7847, 0.777], ["O", 0.2933, 0.3835, 0.637], ["O", 0.0294, 0.5987, 0.4719], ["O", 0.8306, 0.039, 0.5599], ["Ta", 0.7531, 0.9409, 0.7225], ["O", 0.534, 0.4751, 0.323], ["Ta", 0.46, 0.9997, 0.5693], ["Al", 0.5797, 0.371, 0.6676], ["Ta", 0.6972, 0.8351, 0.5832], ["Al", 0.8929, 0.3659, 0.3417], ["O", 0.2135, 0.6401, 0.794], ["O", 0.0584, 0.8041, 0.8026], ["O", 0.4338, 0.092, 0.7481], ["O", 0.4128, 0.2096, 0.3037], ["O", 0.4833, 0.1559, 0.3916], ["Ta", 0.9673, 0.4132, 0.4504], ["O", 0.2256, 0.4333, 0.5407], ["O", 0.3883, 0.9658, 0.6435], ["Al", 0.1116, 0.108, 0.7384], ["O", 0.4474, 0.2978, 0.8581], ["O", 0.4824, 0.5262, 0.8102], ["O", 0.9266, 0.5107, 0.8196], ["O", 0.7346, 0.7986, 0.5144], ["O", 0.1401, 0.6915, 0.8863], ["O", 0.6201, 0.6996, 0.4232], ["O", 0.043, 0.6795, 0.637], ["O", 0.756, 0.9236, 0.6529], ["O", 0.8203, 0.3154, 0.4061], ["Al", 0.0601, 0.7712, 0.4688], ["Ta", 0.8231, 0.2008, 0.5699], ["Al", 0.5936, 0.5795, 0.7575], ["Al", 0.9118, 0.551, 0.6783], ["O", 0.807, 0.6756, 0.8543], ["O", 0.4087, 0.5445, 0.235], ["O", 0.0116, 0.1881, 0.3554], ["O", 0.6588, 0.3041, 0.7123], ["O", 0.4038, 0.6366, 0.3475], ["O", 0.5221, 0.6806, 0.614], ["Al", 0.8989, 0.8856, 0.4843], ["O", 0.2712, 0.3583, 0.403], ["O", 0.2777, 0.8216, 0.5672], ["O", 0.2433, 0.8087, 0.7128], ["O", 0.0831, 0.3778, 0.8008], ["O", 0.7963, 0.1479, 0.7119], ["Ta", 0.4097, 0.5668, 0.6638], ["Al", 0.7046, 0.5385, 0.5861], ["Ta", 0.6405, 0.16, 0.7529], ["O", 0.8141, 0.2337, 0.7967], ["O", 0.6414, 0.4475, 0.4152], ["O", 0.2319, 0.209, 0.4798], ["Al", 0.4777, 0.7159, 0.4066], ["Al", 0.3567, 0.2551, 0.6057], ["Ta", 0.3707, 0.1269, 0.822], ["O", 0.5523, 0.8957, 0.5683], ["O", 0.9244, 0.6658, 0.7284], ["O", 0.9645, 0.9391, 0.8967], ["O", 0.4016, 0.2134, 0.6655], ["O", 0.8567, 0.3071, 0.5116], ["Al", 0.4123, 0.5219, 0.3004], ["O", 0.9401, 0.0316, 0.4494], ["O", 0.9371, 0.3107, 0.2879], ["O", 0.6937, 0.5126, 0.7876], ["O", 0.5861, 0.1911, 0.8211], ["O", 0.0649, 0.4775, 0.3782], ["O", 0.0651, 0.9139, 0.5114], ["O", 0.5801, 0.9512, 0.7477], ["O", 0.9292, 0.0101, 0.7528], ["O", 0.7395, 0.3813, 0.3237], ["Al", 0.2354, 0.4913, 0.3728], ["O", 0.231, 0.4102, 0.3119], ["O", 0.4878, 0.8808, 0.4088], ["O", 0.549, 0.576, 0.9032], ["O", 0.1508, 0.9841, 0.7063], ["O", 0.099, 0.2495, 0.7123], ["O", 0.7604, 0.4799, 0.6409], ["Ta", 0.4189, 0.9932, 0.4307], ["Al", 0.1975, 0.0872, 0.5301], ["O", 0.1679, 0.0635, 0.3764], ["O", 0.2259, 0.8795, 0.4388], ["Ta", 0.2331, 0.7563, 0.636], ["O", 0.4781, 0.7632, 0.8324], ["O", 0.2665, 0.5177, 0.8836], ["Al", 0.0698, 0.2687, 0.29], ["O", 0.9782, 0.4479, 0.7052], ["O", 0.5297, 0.4956, 0.698], ["Al", 0.8837, 0.6374, 0.7983], ["O", 0.4882, 0.4948, 0.4923], ["O", 0.3538, 0.1152, 0.5626], ["O", 0.706, 0.4011, 0.8942], ["O", 0.3436, 0.9139, 0.8147], ["O", 0.3192, 0.5854, 0.4396], ["O", 0.6879, 0.7595, 0.7459], ["O", 0.5306, 0.4029, 0.6016], ["O", 0.8885, 0.7408, 0.4487], ["Ta", 0.0852, 0.5201, 0.8504], ["Ta", 0.6797, 0.5915, 0.4617], ["Ta", 0.3001, 0.4215, 0.4781], ["O", 0.2426, 0.1553, 0.785], ["Al", 0.0931, 0.8159, 0.736], ["O", 0.0726, 0.3214, 0.457], ["Al", 0.1848, 0.8416, 0.8517], ["H", 0.4868, 0.5735, 0.2124], ["H", 0.2456, 0.8743, 0.2624], ["H", 0.0743, 0.3901, 0.214], ["H", 0.2265, 0.4132, 0.2193], ["H", 0.9278, 0.0016, 0.8922], ["H", 0.8543, 0.761, 0.8751], ["H", 0.064, 0.9925, 0.8881], ["H", 0.2411, 0.436, 0.9044]]}, "structure_after_r2scan": {"lattice_angstrom": [[11.0, 0.0, 0.0], [-5.5, 9.526, 0.0], [0.0, 0.0, 26.119]], "sites_fractional": [["Mo", 0.1276, 0.6644, 0.0612], ["S", 0.7942, 0.3295, 0.0025], ["S", 0.7949, 0.3293, 0.1218], ["Mo", 0.2947, 0.9972, 0.0615], ["S", 0.9602, 0.6628, 0.0014], ["S", 0.9617, 0.6644, 0.1214], ["Mo", 0.1273, 0.1632, 0.0611], ["S", 0.7931, 0.8288, 0.0016], ["S", 0.7943, 0.8296, 0.1213], ["Mo", 0.2946, 0.4968, 0.0615], ["S", 0.9598, 0.1625, 0.0013], ["S", 0.9605, 0.1621, 0.121], ["Mo", 0.4605, 0.83, 0.0623], ["S", 0.1275, 0.4971, 0.0019], ["S", 0.1277, 0.4981, 0.1206], ["Mo", 0.4614, 0.3296, 0.0613], ["S", 0.1282, 0.9965, 0.0017], ["S", 0.1274, 0.997, 0.1212], ["Mo", 0.6276, 0.6629, 0.0616], ["S", 0.2946, 0.3304, 0.0011], ["S", 0.2947, 0.3293, 0.1207], ["Mo", 0.7936, 0.9958, 0.0615], ["S", 0.4611, 0.6646, 0.0021], ["S", 0.461, 0.663, 0.1212], ["Mo", 0.6276, 0.1627, 0.0619], ["S", 0.2951, 0.8309, 0.0017], ["S", 0.2933, 0.8304, 0.1216], ["Mo", 0.795, 0.4964, 0.0622], ["S", 0.462, 0.1631, 0.0014], ["S", 0.4609, 0.1635, 0.1214], ["Mo", 0.9608, 0.8299, 0.0613], ["S", 0.6294, 0.4964, 0.0026], ["S", 0.6272, 0.496, 0.1216], ["Mo", 0.9607, 0.3293, 0.0615], ["S", 0.6256, 0.9947, 0.0026], ["S", 0.6279, 0.9964, 0.1219], ["Ta", 0.2304, 0.0777, 0.3077], ["O", 0.9683, 0.3655, 0.8936], ["O", 0.4965, 0.0417, 0.4975], ["Ta", 0.1016, 0.1703, 0.4127], ["O", 0.4247, 0.6692, 0.723], ["O", 0.128, 0.1395, 0.2739], ["O", 0.9912, 0.3032, 0.6099], ["O", 0.6509, 0.1634, 0.5947], ["Ta", 0.6203, 0.4837, 0.8598], ["Al", 0.157, 0.326, 0.5952], ["O", 0.7479, 0.5396, 0.5221], ["Al", 0.342, 0.0466, 0.6922], ["O", 0.1991, 0.9027, 0.2841], ["O", 0.7076, 0.1202, 0.9037], ["O", 0.133, 0.3454, 0.2201], ["Ta", 0.5792, 0.344, 0.3523], ["O", 0.2508, 0.0152, 0.8737], ["Ta", 0.7762, 0.2738, 0.8685], ["O", 0.1785, 0.178, 0.5827], ["O", 0.2652, 0.6027, 0.6407], ["O", 0.7725, 0.7163, 0.603], ["Al", 0.4485, 0.6056, 0.8601], ["Ta", 0.9865, 0.3042, 0.7418], ["Ta", 0.393, 0.7841, 0.7773], ["O", 0.3018, 0.3832, 0.6372], ["O", 0.0352, 0.5988, 0.4728], ["O", 0.8394, 0.04, 0.5608], ["Ta", 0.7603, 0.9421, 0.723], ["O", 0.5395, 0.4752, 0.3246], ["Ta", 0.4676, 0.001, 0.5703], ["Al", 0.5873, 0.3712, 0.6676], ["Ta", 0.7062, 0.8363, 0.5839], ["Al", 0.8986, 0.3656, 0.3428], ["O", 0.2215, 0.6377, 0.7942], ["O", 0.0662, 0.8029, 0.8026], ["O", 0.44, 0.0892, 0.7483], ["O", 0.419, 0.2079, 0.3057], ["O", 0.4915, 0.1588, 0.3941], ["Ta", 0.9743, 0.4133, 0.4512], ["O", 0.2318, 0.4325, 0.5416], ["O", 0.3939, 0.9653, 0.6442], ["Al", 0.1185, 0.108, 0.7383], ["O", 0.4545, 0.2987, 0.8566], ["O", 0.4899, 0.528, 0.8095], ["O", 0.934, 0.5092, 0.8192], ["O", 0.7415, 0.7996, 0.5146], ["O", 0.1452, 0.69, 0.8857], ["O", 0.6281, 0.7016, 0.4237], ["O", 0.0495, 0.6786, 0.6369], ["O", 0.7649, 0.9251, 0.6532], ["O", 0.8275, 0.3136, 0.407], ["Al", 0.067, 0.7721, 0.47], ["Ta", 0.8297, 0.2008, 0.5714], ["Al", 0.6022, 0.5809, 0.7574], ["Al", 0.9196, 0.5503, 0.6786], ["O", 0.8158, 0.6755, 0.8542], ["O", 0.4171, 0.5419, 0.2356], ["O", 0.0202, 0.1904, 0.3561], ["O", 0.6642, 0.3036, 0.7122], ["O", 0.4112, 0.6372, 0.3482], ["O", 0.5309, 0.6786, 0.6134], ["Al", 0.9059, 0.8873, 0.4847], ["O", 0.2793, 0.3592, 0.4035], ["O", 0.2854, 0.8223, 0.5677], ["O", 0.2491, 0.8063, 0.7132], ["O", 0.0913, 0.3769, 0.8006], ["O", 0.8023, 0.1488, 0.7112], ["Ta", 0.4181, 0.567, 0.6638], ["Al", 0.7125, 0.5395, 0.5866], ["Ta", 0.6473, 0.1594, 0.7527], ["O", 0.8214, 0.2307, 0.7966], ["O", 0.6491, 0.4487, 0.4161], ["O", 0.2411, 0.2108, 0.4804], ["Al", 0.4851, 0.7173, 0.4069], ["Al", 0.3638, 0.2564, 0.6061], ["Ta", 0.3779, 0.1265, 0.822], ["O", 0.5596, 0.8962, 0.5704], ["O", 0.9316, 0.6651, 0.7284], ["O", 0.9625, 0.943, 0.8922], ["O", 0.4085, 0.214, 0.6658], ["O", 0.8655, 0.3045, 0.5124], ["Al", 0.4191, 0.5229, 0.301], ["O", 0.9505, 0.0351, 0.4505], ["O", 0.9415, 0.3097, 0.2889], ["O", 0.7011, 0.5125, 0.7874], ["O", 0.5939, 0.1898, 0.8209], ["O", 0.0713, 0.4785, 0.3789], ["O", 0.0713, 0.9146, 0.5126], ["O", 0.5876, 0.9511, 0.7476], ["O", 0.9367, 0.0155, 0.7537], ["O", 0.7466, 0.3828, 0.3247], ["Al", 0.2425, 0.4926, 0.3736], ["O", 0.2374, 0.4129, 0.3125], ["O", 0.4949, 0.8819, 0.4091], ["O", 0.5565, 0.5765, 0.9023], ["O", 0.1565, 0.9828, 0.706], ["O", 0.107, 0.2496, 0.7113], ["O", 0.7685, 0.4803, 0.641], ["Ta", 0.426, 0.9935, 0.4316], ["Al", 0.2044, 0.0882, 0.5307], ["O", 0.1743, 0.0636, 0.376], ["O", 0.2331, 0.8814, 0.4405], ["Ta", 0.2394, 0.755, 0.6364], ["O", 0.4865, 0.7639, 0.8319], ["O", 0.2744, 0.5192, 0.8839], ["Al", 0.0772, 0.2721, 0.2899], ["O", 0.9855, 0.4474, 0.7056], ["O", 0.5391, 0.4968, 0.6978], ["Al", 0.8913, 0.6363, 0.7984], ["O", 0.4961, 0.4983, 0.4934], ["O", 0.3603, 0.1157, 0.5633], ["O", 0.7114, 0.3982, 0.8935], ["O", 0.35, 0.9128, 0.8152], ["O", 0.3272, 0.5861, 0.4402], ["O", 0.6978, 0.7609, 0.7459], ["O", 0.5387, 0.4027, 0.6017], ["O", 0.8962, 0.7427, 0.4493], ["Ta", 0.0917, 0.5185, 0.8509], ["Ta", 0.6864, 0.5928, 0.4623], ["Ta", 0.3071, 0.4224, 0.4791], ["O", 0.2497, 0.1536, 0.7841], ["Al", 0.1002, 0.8151, 0.7361], ["O", 0.0823, 0.3244, 0.4571], ["Al", 0.1916, 0.8423, 0.8523], ["H", 0.494, 0.5724, 0.2124], ["H", 0.1632, 0.8459, 0.2539], ["H", 0.0825, 0.3937, 0.2117], ["H", 0.2344, 0.4161, 0.2189], ["H", 0.9255, 0.0057, 0.8958], ["H", 0.8592, 0.7633, 0.8737], ["H", 0.0632, 0.0008, 0.8873], ["H", 0.2537, 0.4496, 0.9102]]}, "definitions": "The barrier for holes is the channel's valence edge less the insulator's, and that for electrons is the insulator's conduction edge less the channel's. By our own rule, the glass's valence edge passes over one filled level for every 20 anions, which in oxides usually puts it 0.2 to 0.7 eV under the highest, and with nitrogen can put it further. Its conduction edge passes over up to as many empty levels that are spread over fewer than ten atoms.", "run_times": ["r²SCAN and HSE06 on the channel in our DFT code, 2 runs (3 to 12 atoms): 8 to 30 s each on 16 vCPUs (AMD EPYC, Intel Xeon).", "melt, quench and vibrations of the glass with PET-MAD, 6 runs (108 atoms): 1,697 to 1,790 s each on 4 vCPUs (AMD EPYC).", "r²SCAN relaxation of the glass in our DFT code, 6 runs (108 atoms): 125 to 575 s each on 16 vCPUs (AMD EPYC).", "levels of the glass in our DFT code, once with HSE06 and twice with dielectric-dependent PBE0, 6 runs (108 atoms): 189 to 618 s each on 16 vCPUs (AMD EPYC, Intel Xeon).", "melt and quench of the film with PET-MAD, 16 runs (132 atoms): 754 to 1,590 s each on 4 vCPUs (Intel Xeon).", "relaxation of the sheet on the film with PET-MAD and D3, 16 runs (168 atoms): 228 to 507 s each on 4 vCPUs (AMD EPYC, Intel Xeon).", "r²SCAN+rVV10 relaxation of the stack in our DFT code, 16 runs (168 atoms): 55 to 116 s each on 16 vCPUs (AMD EPYC, Intel Xeon)."]}